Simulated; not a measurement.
{"subject": "Segregation of Al in place of Ru to the Σ3 (111)[1-10] symmetric tilt boundary of RuAl (CsCl type)", "series": ["Guests in place of Ru at the Σ3 (111)[1-10] symmetric tilt boundary of RuAl (CsCl type), in which the guest changes", "Al in place of Ru at the grain boundaries of RuAl (CsCl type), in which the boundary changes"], "method": "Plane-wave PAW r²SCAN, at a cutoff of 450 eV, with no spin–orbit coupling, zero-point energy or entropy. The periodic cell has 112 sites and one guest for every 0.62 nm² of the boundary, 8.4 Å from its images. Its size is fixed, and its second boundary, whose atoms are held, is 12.5 Å away. The learned potential PET-MAD proposed forms at the boundary from 24 starts. r²SCAN relaxed 2 of those forms, mostly the likeliest to be lowest. The perfect crystal, in a cell of 128 sites, was searched likewise. A guest beside a vacancy wasn't tried, and a large one may lie lower there. Relaxations ran to 0.015 eV/Å, looser than the program's default, on 6 k-points with a Gaussian smearing of 0.25 eV. Each energy is a single point on 39 k-points, at a smearing of 0.15 eV, with a search for lower electronic states, extrapolated to no smearing. In those the program solves a few k-points and interpolates to the rest, which isn't its default, and the search's trials take a coarser mesh. The other cells' meshes are about as dense. The other methods are such single points on r²SCAN's lowest structures, scaled to their own volume of RuAl: PBEsol (360 eV, lengths × 0.9975) and RPBE (360 eV, lengths × 1.0131). Neighbours are an element's atoms up to 1.25 times as far as its nearest. A segregation energy is a form's energy less that of the guest's lowest form in the perfect crystal, so a negative one means that the boundary binds it. The perfect crystal's lowest form was also relaxed in r²SCAN in a cell of 432 sites. That changes its lowest energy by -0.13 eV in r²SCAN, and the segregation energies count from there. PBEsol and RPBE take r²SCAN's change. Whether the guest would dissolve or precipitate isn't tested.", "known_errors": "In our tests on 6 cases in conducting compounds, twice the area moved the lowest segregation energy by 0.03 eV on average (3% of the mean size, and at most 0.05 eV), and the change in the work of separation by 0.02 eV on average (2% of the mean size, and at most 0.03 eV). Harder searches on other potentials found a form over 0.05 eV lower, in the bulk or at the boundary, in 1 of 20 random cases, and on the faces in 1 of 20. The wider cells were of NiAl, RuAl and TiN, the searches were in those, ZrN and TaN, and neither had a silicide or an antisite. ", "lab_check": "Too few measurements could be compared to pass or fail our segregation energies in conducting compounds. Against the only one, a loosely measured free energy in NiAl, r²SCAN bound the guest too strongly, by 438% of the measured size.", "clean_boundary": {"method": "r²SCAN", "crystal": "CsCl type", "sigma": 3, "disorientation_deg": 60.0, "energy_J_m2": 1.557, "excess_volume_A": 0.43, "work_of_separation_J_m2": 4.41, "roomiest_hole_radius_A": 2.08, "roomiest_hole_radius_in_the_bulk_A": 1.67, "repeat_in_coincidence_cells": 1, "found_by": "A search of 1,140 trials on interatomic potentials, ranked by the learned PET-MAD, varied the grains' slide, the boundary's number of atoms and its repeat, at the crystal's composition. r²SCAN relaxed the lowest candidates, and this is the lowest of those that ended soundly, or the simplest that ties with it."}, "in_the_perfect_crystal": [{"form": "in place of Ru", "r²SCAN": {"site_without_the_guest": {"neighbours": "8 Al at a mean 2.58 Å and 6 Ru at a mean 2.98 Å", "Voronoi_volume_A3": 13.3}, "guest_to_neighbours_A": {"Al": [2.72, 2.72, 2.72, 2.72, 2.72, 2.72, 2.72, 2.72], "Ru": [2.88, 2.88, 2.88, 2.88, 2.88, 2.88]}, "guest_Voronoi_volume_A3": 14.4, "largest_move_of_the_host_A": 0.14, "guest_Bader_charge_e": 0.66, "guest_Hirshfeld_moment_muB": 0.0}, "PBEsol": {"guest_Hirshfeld_moment_muB": 0.0}, "RPBE": {"guest_Hirshfeld_moment_muB": 0.0}}], "at_the_boundary": [{"form": "in place of Ru, 1.2 Å from the plane", "such_places_per_nm2": 12.98, "r²SCAN": {"site_without_the_guest": {"neighbours": "4 Ru at a mean 2.70 Å and 7 Al at a mean 2.63 Å", "Voronoi_volume_A3": 13.6}, "guest_to_neighbours_A": {"Ru": [2.4, 2.7, 2.7, 2.7], "Al": [2.57, 2.66, 2.66, 2.66, 2.71, 2.71, 2.71]}, "guest_Voronoi_volume_A3": 13.8, "largest_move_of_the_host_A": 0.12, "guest_Bader_charge_e": 1.71, "guest_Hirshfeld_moment_muB": 0.0, "segregation_energy_eV": -0.4}, "PBEsol": {"guest_Hirshfeld_moment_muB": 0.0}, "RPBE": {"guest_Hirshfeld_moment_muB": 0.0}}, {"form": "off its site, 1.9 Å from the plane, with one Ru site left empty 2.6 Å away", "such_places_per_nm2": 12.98, "r²SCAN": {"site_without_the_guest": {"neighbours": "8 Al at a mean 2.62 Å and 6 Ru at a mean 2.96 Å", "Voronoi_volume_A3": 13.5}, "guest_off_that_site_A": 2.65, "guest_to_neighbours_A": {"Ru": [2.47, 2.53, 2.53, 2.53, 2.53, 2.56], "Al": [2.68, 2.95, 3.01, 3.02, 3.18, 3.18, 3.21]}, "guest_Voronoi_volume_A3": 14.4, "largest_move_of_the_host_A": 2.55, "guest_Bader_charge_e": 2.0, "guest_Hirshfeld_moment_muB": 0.0, "segregation_energy_eV": 0.14}}], "lowest_form": {"segregation_energy_eV": {"r²SCAN": -0.4, "PBEsol": -0.51, "RPBE": -0.44}, "agreement": "The methods agree on the sign. In r²SCAN, PBEsol and RPBE the boundary binds the guest. They span 0.11 eV, or 22% of the largest."}, "cohesion": {"method": "The cell is parted at a weak cut, though not the weakest, by 13 Å of vacuum, with a dipole correction, and relaxed. The change in the work of separation is the guest's energy on the faces less that in its lowest form at the boundary (Rice and Wang's measure), so a positive one strengthens it and a negative one embrittles it. This is ideal brittle parting, with no plasticity, and it matters only as far as the guest gathers there. r²SCAN relaxed 3 of the potential's forms on the faces.", "lab_check": "Too few measurements could be compared to pass or fail our changes to cohesion in conducting compounds. r²SCAN had the right sign for 0 of 2 guests that mechanical tests find to strengthen NiAl's boundaries, or for 2 of 2 with the guest left where the cut finds it. No other compound was checked.", "doubts": ["Some of these results are doubtful; see the notes after them."], "with_the_guest_in_its_lowest_form_on_or_just_under_either_face": {"form": "0.8 Å beyond the outermost plane of a face that ends in Ru, with one Ru site left empty on the other face", "r²SCAN": {"site_without_the_guest": {"neighbours": "7 Al at a mean 2.57 Å and 3 Ru at a mean 3.02 Å"}, "guest_to_neighbours_A": {"Ru": [2.47, 2.53, 2.53, 2.53], "Al": [2.8, 2.8, 2.81]}, "largest_move_of_the_host_A": 0.61, "guest_Bader_charge_e": 1.47, "guest_Hirshfeld_moment_muB": 0.06, "change_in_work_function_eV": 0.15, "segregation_energy_eV": -2.0}, "PBEsol": {"guest_Hirshfeld_moment_muB": 0.01}, "RPBE": {"guest_Hirshfeld_moment_muB": 0.02}, "change_in_work_of_separation_eV_per_guest": {"r²SCAN": -1.6, "PBEsol": -2.16, "RPBE": -1.74}, "at_this_coverage": {"r²SCAN": {"J_m2": -0.42, "percent_of_the_clean_work": -9.4}}, "agreement": "The methods agree on the sign. In r²SCAN, PBEsol and RPBE it lowers the work of this parting, which may not be the easiest. They span 0.56 eV, or 26% of the largest."}, "with_the_guest_left_where_that_cut_finds_it": "the same form", "notes_on_the_results": {"doubts": ["A form that counts on the faces moves three or more of the host's atoms by over 0.6 Å in this narrow cell, so its energy may depend on the coverage. ", "In r²SCAN, PBEsol and RPBE, on the faces, the cell without the guest is magnetic, and the guest can change its moments.", "So its faces are metastable, and the value of a guest that disturbs them is unsure by up to about 0.8 eV."]}}, "structure": {"about": "The lowest form at the boundary, relaxed in r²SCAN, in Å, from the guest outwards. The boundary is normal to z.", "cell": [[8.437, 0.0, 0.0], [4.219, 7.307, 0.0], [0.0, 0.0, 24.968]], "atoms": "Al 0.00 0.00 0.00; Ru 0.00 0.00 2.40; Al 0.00 0.00 -2.57; Al 2.20 1.27 -0.77; Al -2.20 1.27 -0.77; Al 0.00 -2.54 -0.77; Ru 2.04 -1.18 -1.33; Ru -2.04 -1.18 -1.33; Ru 0.00 2.35 -1.33; Al 2.06 -1.19 1.30; Al -2.06 -1.19 1.30; Al 0.00 2.38 1.30; Al 2.08 1.20 3.18; Al 0.00 -2.40 3.18; Al -2.08 1.20 3.18; Ru 2.11 1.22 -3.27; Ru -2.11 1.22 -3.27; Ru 0.00 -2.43 -3.27; Ru -4.22 -0.02 0.10; Ru -2.13 -3.64 0.11; Ru 0.00 2.47 3.90; Ru 2.14 -1.24 3.90; Ru -2.14 -1.24 3.90; Al 0.00 2.43 -4.13; Al 2.10 -1.22 -4.13; Al -2.10 -1.22 -4.13; Ru 2.12 3.64 2.42; Ru 4.22 0.01 2.42; Al -2.11 -3.65 -2.51; Al -4.22 0.00 -2.51; Al -4.22 -2.44 -0.71; Al 0.00 0.00 4.96; Al 4.22 2.44 1.16; Ru 0.00 0.00 -5.04; Ru 4.22 2.44 -1.49; Al -4.22 -2.44 3.21; Ru -4.22 -2.44 -3.25; Ru 4.22 2.44 3.81; Ru 2.11 1.22 5.73; Ru -2.11 1.22 5.73; Ru 0.00 -2.44 5.73; Al 2.11 1.22 -5.90; Al -2.12 1.22 -5.90; Al 0.00 -2.45 -5.90; Al 4.22 2.43 -4.16; Al 4.22 0.00 5.00; Al 2.11 3.65 5.00; Ru -4.22 -0.01 -5.01; Ru -2.12 -3.65 -5.01; Al 0.00 2.43 6.61; Al 2.11 -1.22 6.61; Al -2.11 -1.22 6.61; Ru 0.00 2.43 -6.76; Ru 2.11 -1.22 -6.76; Ru -2.11 -1.22 -6.76; Ru -6.31 -3.64 0.11; Ru 0.00 0.00 7.47; Al 0.00 0.00 -7.51; Ru -4.22 -2.44 5.76; Al -4.22 -2.44 -5.90; Ru 6.31 3.64 2.42; Al -6.33 -3.65 -2.51; Al 4.22 2.43 6.59; Ru 4.22 2.43 -6.76; Ru 2.11 3.65 7.49; Ru 4.22 0.00 7.49; Al -2.11 3.65 -7.50; Al 2.11 3.65 -7.50; Al -4.22 0.00 -7.50; Al 2.11 1.21 8.36; Al -2.11 1.21 8.36; Al 0.00 -2.44 8.36; Ru -6.32 -3.65 -5.01; Al 6.33 3.65 5.00; Ru 2.11 1.22 -8.64; Ru -2.11 1.22 -8.64; Ru 0.00 -2.44 -8.64; Ru 0.00 2.43 9.23; Ru 2.11 -1.22 9.23; Ru -2.11 -1.22 9.23; Al 0.00 2.43 -9.29; Al 2.11 -1.22 -9.29; Al -2.11 -1.22 -9.29; Al -4.22 -2.44 8.37; Ru -4.22 -2.44 -8.64; Al 0.00 0.00 9.97; Ru 0.00 0.00 -10.09; Ru 4.22 2.43 9.23; Ru 6.32 3.65 7.49; Al 4.22 2.43 -9.29; Al 2.11 3.65 9.97; Al -2.11 3.65 9.97; Al -4.22 0.00 9.97; Ru 2.11 3.65 -10.09; Ru -2.11 3.65 -10.09; Ru -4.22 0.00 -10.09; Ru -2.11 1.21 11.10; Ru 2.11 1.21 11.10; Ru 0.00 -2.44 11.10; Al 2.11 1.22 -11.25; Al -2.11 1.22 -11.25; Al 0.00 -2.44 -11.25; Al 0.00 2.43 11.76; Al 2.11 -1.22 11.76; Al -2.11 -1.22 11.76; Ru -4.22 -2.44 11.10; Al -4.22 -2.44 -11.25; Ru 0.00 0.00 -12.41; Al 4.22 2.43 11.76; Ru 2.11 3.65 -12.41; Ru -2.11 3.65 -12.41; Ru -4.22 0.00 -12.41"}, "run_times": ["relaxations with the learned potential PET-MAD, which propose the guest's sites, 3 runs (112 to 128 atoms): 51 to 128 s each on 16 vCPUs (AMD EPYC, Intel Xeon).", "r²SCAN relaxation, 13 runs (112 to 128 atoms): 70 to 1,306 s each on 8 vCPUs (AMD EPYC).", "r²SCAN single point, with a search for lower electronic states, in the DFT code (128 atoms): 162 s on 16 vCPUs (AMD EPYC).", "r²SCAN single point, with a search for lower electronic states, in the DFT code, 4 runs (112 to 128 atoms): 28 to 79 s each on one H200.", "PBEsol stresses of the perfect crystal, for its lattice, in the DFT code (2 atoms): 5 s on 16 vCPUs (AMD EPYC).", "PBEsol single point, with a search for lower electronic states, in the DFT code, 3 runs (112 to 128 atoms): 17 to 33 s each on one H200.", "RPBE stresses of the perfect crystal, for its lattice, in the DFT code (2 atoms): 5 s on 16 vCPUs (AMD EPYC).", "RPBE single point, with a search for lower electronic states, in the DFT code, 3 runs (112 to 128 atoms): 17 to 56 s each on one H200.", "RPBE single point, with a search for lower electronic states, in the DFT code (128 atoms): 21 s on one H100.", "r²SCAN single point, with a search for lower electronic states, in the DFT code, 3 runs (112 atoms): 661 to 836 s each on 8 vCPUs (AMD EPYC).", "PBEsol single point, with a search for lower electronic states, in the DFT code, 2 runs (112 atoms): 274 to 312 s each on 8 vCPUs (AMD EPYC).", "RPBE single point, with a search for lower electronic states, in the DFT code, 2 runs (112 atoms): 287 to 357 s each on 8 vCPUs (AMD EPYC).", "PBEsol single point, with a search for lower electronic states, in the DFT code (112 atoms): 39 s on one H100.", "r²SCAN single point, with a search for lower electronic states, in the DFT code, 3 runs (128 to 432 atoms): 33 to 202 s each on one H100.", "r²SCAN relaxation (432 atoms): 12 s on one H100."]}